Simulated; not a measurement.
{"film": "hydrogenated amorphous silicon carbide (SiC:H) with 42% H", "guest": "Mo", "charge": "0", "method": "Plane-wave PAW DFT in our DFT code, at Γ, in fixed periodic cells with one added atom of the guest. Many starts were proposed by a learned potential, and r²SCAN found every structure here, with a cutoff of 330 eV, coarse grids and a held total spin. Energies are single points at those structures, with a free spin and the program's search for lower electronic states, in r²SCAN, r²SCAN+rVV10 and PBEsol at 570 eV, and in HSE06 and DD-PBE0 at 510 eV. (The cutoffs are smooth, and the program's warnings quote their upper ends, 10% higher.) Another method may prefer another site, spin or path than r²SCAN's. DD-PBE0 is PBE0 with 1/ε∞ of exact exchange, here 0.24. A full shell with a wide gap was tested for a magnetic state only in r²SCAN. There is no spin–orbit coupling, and no thermal or zero-point term. A cell's highest filled and lowest empty Kohn–Sham levels are given where they lie at the guest, shifted for its images, which can put them outside the gap.", "cells": "The film is modelled by 5 periodic cells, with no surface, which were chosen from 12 for a low energy and a wide gap. Each was built from chosen groups, with no dangling bond, by Wooten, Winer and Weaire's bond switching on our own rough springs, at a chosen 1.95 g/cm³, so its chemistry is assumed, and a deposited film has more defects. The learned potential PET-MAD-S 1.6 then relaxed each, with or without a brief anneal, and kept whichever of 70 or more local disturbances lowered it, and r²SCAN+rVV10 relaxed it to zero stress. This record uses 3 of them.", "check_against_measurements": "This film and charge haven't been checked. In the method's main check, which it missed, singly charged ions' barriers in SiO₂ and As₂Se₃ were about a quarter too low. Six looser comparisons were from 56% too low to 31% too high, and four disputed or doubtful measurements were missed by factors of 2 to 9.", "known_errors": "Cells' barriers scatter by a median 21% of their mean. A missed chain leaves a barrier too high, and a missed site too low. Searched twice as hard from another seed, 11 barriers under 2.8 eV moved by a mean of 7% (37% at worst). Higher ones are usually too high: 11 moved by a mean of 12% (39% at worst), mostly downwards. The RPA, at r²SCAN's structures, differed from 113 full shells' barriers by a mean of 4%, and VASP's r²SCAN from 14 barriers by 1%. In cells four times as large, 9 barriers at charge +1 moved by a mean of 1.4%, and 3 other saddles weren't found again. Real films have rarer and deeper traps, and other defects, than a few small cells do.", "film_alone": {"atoms_in_a_cell": {"Si": 40, "C": 44, "H": 60}, "density_g_per_cm3": 1.98, "r²SCAN_permittivity_at_Γ_as_a_median_of_three_cells": {"static": 5.76, "optical": 4.25}, "gap_at_Γ_eV": {"r²SCAN": 3.09, "r²SCAN+rVV10": 3.06, "PBEsol": 2.67, "HSE06": 3.7, "DD-PBE0": 4.37}}, "definitions": "A cell's barrier is the highest top on the lowest chain of hops found that takes the guest from its lowest site to a site at least 10 Å away, and counts from the lowest site. The search, in r²SCAN, pulled the guest from the low sites in many directions, ran elastic bands between some of them, converged the saddles that mattered, and relaxed to both sides of each. The other methods were run only at the first site and r²SCAN's one or two highest tops, so they can miss their own highest. It's that atom's own barrier, with no field and no other defect. The charge is the whole cell's, and the barrier has no correction for its images. The film's strain energy is that of its atoms as they stand, with the guest taken away, over the untouched film. Its lasting change compares the last site with the first, each emptied and relaxed. Two of the film's atoms count as bonded up to 0.33 Å over their covalent radii's sum, unless both are Si, Ge, B or P and they share two or more N, O or C neighbours. A bond is listed as broken or made only if their distance also changes by over 0.5 Å, and a metal's contacts with metals, Si or Ge aren't listed.", "this_charge's_mean_energy_over_the_stablest_at_mid-gap_eV": {"r²SCAN": 0.0, "HSE06": 0.0}, "mean_barrier_eV": {"r²SCAN": 3.86, "r²SCAN+rVV10": 3.85, "PBEsol": 3.89, "HSE06": 3.99, "DD-PBE0": 4.0}, "methods_spread_percent_of_r²SCAN's": 4, "methods_agree_on_the_cells'_order": false, "rates": {"about": "log₁₀ of the rate a second of such a move, from each method's mean barrier, with an assumed prefactor of 10¹³ a second, no field, and the film and the charge unchanged. An error of 0.2 eV is 1.5 powers of ten at 400 °C.", "100 °C": {"r²SCAN": -39.1, "r²SCAN+rVV10": -39.0, "PBEsol": -39.5, "HSE06": -40.9, "DD-PBE0": -41.0, "r²SCAN's_slowest_and_fastest_cells": [-44.2, -35.3]}, "400 °C": {"r²SCAN": -15.9, "r²SCAN+rVV10": -15.8, "PBEsol": -16.1, "HSE06": -16.9, "DD-PBE0": -16.9, "r²SCAN's_slowest_and_fastest_cells": [-18.7, -13.8]}}, "by_cell": {"cell 1": {"search": "8 paths that a learned potential proposed, 408 pulls (163 of them drawing together atoms of the film that had lost a bond) and 16 bands met 296 sites and 48 converged saddles, in 25,769 force calls, of which the last 7,681 gained little or nothing.", "barrier_eV": {"r²SCAN": 3.58, "r²SCAN+rVV10": 3.56, "PBEsol": 3.69, "HSE06": 3.81, "DD-PBE0": 3.81}, "r²SCAN": {"lowest_site": {"film's_bonds_changed": {"broken": {"Si–H": 1}}, "neighbours_Å": "H 1.71, H 1.72, H 2.08, Si 2.21, Si 2.34, C 2.45, Si 2.53, Si 2.64", "cell's_moment_μB": 0, "highest_filled_level": {"over_the_film's_valence_edge_eV": 0.97, "share_on_the_guest": 0.47}, "film's_strain_energy_eV": 5.1, "atoms_within_3.6_Å_of_the_guest_xyz": "H -0.16 -1.32 1.07; H -0.70 0.50 1.49; H 1.38 -0.58 1.45; Si -0.63 -1.46 -1.54; Si -1.07 2.03 0.42; C 0.71 2.31 -0.42; C 2.16 0.21 1.29; Si 2.21 1.19 -0.31; Si -2.20 0.72 -1.26; Si 1.13 -0.27 -2.78; H -1.62 -2.49 0.77; H 2.07 0.90 2.12; C 2.71 0.28 -1.91; Si -0.11 2.61 -2.17; C -1.79 2.62 -1.30; H -3.24 0.65 0.95; H 0.77 -3.23 -0.93; C -3.58 0.38 -0.05"}, "highest_top": {"distance_from_the_lowest_site_Å": 3.1, "film's_bonds_changed_since_then": {"made": {"Si–H": 1}}, "neighbours_Å": "H 2.09, Si 2.22, Si 2.35, C 2.37, C 2.52, Si 2.66, Si 2.78", "cell's_moment_μB": 0.0, "guest's_Hirshfeld_moment_μB": 0.05, "highest_filled_level": {"over_the_film's_valence_edge_eV": 1.4, "share_on_the_guest": 0.52}, "lowest_empty_level": {"over_the_film's_valence_edge_eV": 2.42, "share_on_the_guest": 0.42}, "film's_strain_energy_eV": 2.27, "atoms_within_3.6_Å_of_the_guest_xyz": "H -0.88 -1.15 1.51; Si -0.23 1.95 -1.02; Si -2.08 0.86 0.68; C 0.10 0.53 -2.30; C 1.21 2.20 0.14; H 1.80 -1.71 0.69; Si 2.51 0.79 0.36; C 2.48 -1.10 0.09; C -1.05 -2.21 1.22; H 1.11 0.16 -2.51; Si -1.62 -0.59 -2.18; H 2.26 -1.30 -0.97; C -2.71 -0.57 -0.60; H -0.12 -2.73 1.00; H -2.40 0.49 2.10; H 1.54 -1.04 2.68; H -0.11 1.24 3.07; Si -2.45 -2.34 -0.04; H 0.96 -2.86 -1.59"}, "hops": [{"top_eV": 3.2, "neighbours_at_the_top_Å": "H 1.89, H 2.09, H 2.30, H 2.34, C 2.36, Si 2.41, Si 2.47, Si 2.62", "next_site_eV": 2.24, "neighbours_there_Å": "H 1.67, H 1.91, C 2.25, H 2.42, C 2.46, Si 2.48", "guest_moves_Å": 2.3, "film's_largest_move_Å": 2.0, "lesser_sites_passed": 2}, {"top_eV": 3.58, "neighbours_at_the_top_Å": "H 2.09, Si 2.22, Si 2.35, C 2.37, C 2.52, Si 2.66, Si 2.78", "next_site_eV": 1.21, "neighbours_there_Å": "H 2.05, Si 2.30, C 2.31, C 2.36, Si 2.38, Si 2.38", "guest_moves_Å": 2.2, "film's_largest_move_Å": 1.4, "lesser_sites_passed": 1}, {"top_eV": 2.96, "neighbours_at_the_top_Å": "H 1.80, H 2.01, C 2.08, H 2.33, H 2.34, Si 2.38", "next_site_eV": 2.35, "neighbours_there_Å": "H 1.62, H 1.99, C 2.12, C 2.17, H 2.38", "guest_moves_Å": 1.2, "film's_largest_move_Å": 1.7}, {"top_eV": 3.46, "neighbours_at_the_top_Å": "H 1.71, H 1.87, H 2.08, C 2.14, H 2.27, Si 2.50", "next_site_eV": 1.59, "neighbours_there_Å": "H 1.63, H 1.67, H 1.71, C 2.10, C 2.19", "guest_moves_Å": 3.4, "film's_largest_move_Å": 2.8, "lesser_sites_passed": 8}, {"top_eV": 3.48, "neighbours_at_the_top_Å": "H 1.66, H 1.69, H 1.72, C 2.01, H 2.04, H 2.08", "next_site_eV": 1.45, "neighbours_there_Å": "H 1.64, H 1.78, C 2.05, H 2.27, Si 2.32, H 2.45, C 2.48, Si 2.60", "guest_moves_Å": 0.5, "film's_largest_move_Å": 3.9, "lesser_sites_passed": 8}, {"top_eV": 3.31, "neighbours_at_the_top_Å": "H 1.63, H 1.65, H 2.09, Si 2.40", "next_site_eV": 2.89, "neighbours_there_Å": "H 1.71, H 2.04, H 2.11, H 2.23, H 2.38, Si 2.39", "guest_moves_Å": 2.6, "film's_largest_move_Å": 3.4, "lesser_sites_passed": 7}], "film's_bonds_changed_at_the_end": {"broken": {"Si–H": 2, "C–H": 2}, "made": {"Si–H": 2, "C–H": 2}}, "lasting_change_in_the_film_eV": 0.0}}, "cell 2": {"search": "4 paths that a learned potential proposed, 251 pulls (96 of them drawing together atoms of the film that had lost a bond) and 14 bands met 198 sites and 25 converged saddles, in 18,175 force calls, of which the last 7,841 gained little or nothing.", "barrier_eV": {"r²SCAN": 3.78, "r²SCAN+rVV10": 3.78, "PBEsol": 3.44, "HSE06": 3.84, "DD-PBE0": 3.85}, "r²SCAN": {"lowest_site": {"film's_bonds_changed": {"broken": {"Si–H": 2, "Si–C": 1}, "made": {"Si–H": 1}}, "neighbours_Å": "H 1.68, H 1.71, H 1.84, C 2.23, H 2.28, Si 2.38, Si 2.51", "cell's_moment_μB": 0, "highest_filled_level": {"over_the_film's_valence_edge_eV": 0.88, "share_on_the_guest": 0.48}, "lowest_empty_level": {"over_the_film's_valence_edge_eV": 2.57, "share_on_the_guest": 0.32}, "film's_strain_energy_eV": 6.04, "atoms_within_3.6_Å_of_the_guest_xyz": "H -0.16 1.01 1.33; H -1.58 0.13 0.63; H -0.93 1.47 -0.58; C 1.10 0.37 -1.90; H 1.03 -1.85 -0.85; Si 1.92 1.10 0.86; Si -0.56 -2.06 1.32; C 1.10 -2.27 0.17; Si -0.05 1.83 -1.86; H -0.04 -0.20 2.88; H -1.13 -2.09 -1.71; Si 0.53 -0.87 -3.12; H -2.88 1.37 0.92; H 1.58 1.63 2.48; C -1.12 -1.71 -2.74; Si 2.94 -1.77 0.58; H -2.92 -1.90 0.52; C 3.16 -0.16 1.64"}, "highest_top": {"distance_from_the_lowest_site_Å": 2.2, "film's_bonds_changed_since_then": {"broken": {"Si–H": 1, "Si–C": 1, "C–H": 1}}, "neighbours_Å": "H 1.68, H 1.73, H 1.78, C 2.20, C 2.35, Si 2.39, Si 2.71", "cell's_moment_μB": 0, "highest_filled_level": {"over_the_film's_valence_edge_eV": 0.48, "share_on_the_guest": 0.16}, "lowest_empty_level": {"over_the_film's_valence_edge_eV": 1.44, "share_on_the_guest": 0.35}, "film's_strain_energy_eV": 8.39, "atoms_within_3.6_Å_of_the_guest_xyz": "H 0.27 -0.59 1.55; H -1.69 0.19 -0.30; H -0.52 1.65 -0.41; C -0.30 -1.53 -1.55; C -0.65 0.92 2.02; C 2.00 1.16 0.42; Si -1.73 -1.59 -0.11; Si 1.60 -0.96 -1.49; Si 1.08 1.87 -1.04; Si 0.93 1.88 1.72; H -0.74 -1.03 -2.41; H -1.47 1.62 1.70; H 1.90 -2.24 0.66; H 0.26 3.03 1.06; H 1.83 -0.92 2.51; C 2.48 -2.11 -0.27; H -0.33 -3.23 1.19; C -1.39 -2.97 1.10"}, "hops": [{"top_eV": 3.78, "top_is": "the highest point of a pull or a band, as no saddle converged", "neighbours_at_the_top_Å": "H 1.68, H 1.73, H 1.78, C 2.20, C 2.35, Si 2.39, Si 2.71", "next_site_eV": 0.49, "neighbours_there_Å": "H 1.69, H 1.70, H 1.89, H 2.01, C 2.08, C 2.31, Si 2.38, Si 2.44, C 2.48", "guest_moves_Å": 2.2, "film's_largest_move_Å": 1.7, "lesser_sites_passed": 1}, {"top_eV": 3.6, "neighbours_at_the_top_Å": "H 1.61, H 1.72, H 1.83, H 2.00, C 2.19, H 2.23, Si 2.60", "next_site_eV": 2.21, "neighbours_there_Å": "H 1.64, H 1.66, H 1.67, H 1.67, H 1.89, C 2.16, C 2.17", "guest_moves_Å": 4.1, "film's_largest_move_Å": 5.1, "lesser_sites_passed": 6}, {"top_eV": 2.84, "neighbours_at_the_top_Å": "H 1.67, H 1.67, H 1.68, H 1.71, H 1.82, C 2.14", "next_site_eV": 0.63, "neighbours_there_Å": "H 1.67, H 1.68, H 1.69, H 1.70, H 1.74, C 2.16, H 2.19, C 2.74", "guest_moves_Å": 1.5, "film's_largest_move_Å": 2.3, "lesser_sites_passed": 2}, {"top_eV": 1.2, "neighbours_at_the_top_Å": "H 1.66, H 1.68, H 1.69, H 1.78, H 1.81, Si 2.36, Si 2.57, C 2.64", "next_site_eV": 0.16, "neighbours_there_Å": "H 1.66, H 1.66, H 1.67, H 1.68, H 2.14, H 2.32, Si 2.33, C 2.65", "guest_moves_Å": 0.1, "film's_largest_move_Å": 2.6, "lesser_sites_passed": 1}, {"top_eV": 3.14, "top_is": "the highest point of a pull or a band, as no saddle converged", "neighbours_at_the_top_Å": "H 1.65, H 1.67, H 1.96, C 2.12, H 2.15, H 2.25, Si 2.50", "next_site_eV": 0.77, "neighbours_there_Å": "H 1.63, H 1.65, H 1.65, H 1.68, H 2.25, Si 2.33, H 2.39, H 2.45, Si 3.07", "guest_moves_Å": 1.9, "film's_largest_move_Å": 2.6, "lesser_sites_passed": 3}, {"top_eV": 3.17, "neighbours_at_the_top_Å": "H 1.63, H 1.66, H 1.67, H 1.74, H 1.98, H 2.12, C 2.75", "next_site_eV": 2.87, "neighbours_there_Å": "H 1.63, H 1.65, H 1.66, H 1.77, H 1.82, H 2.17, H 2.45, C 2.52", "guest_moves_Å": 2.1, "film's_largest_move_Å": 2.2}], "film's_bonds_changed_at_the_end": {"broken": {"Si–H": 3, "C–H": 2}, "made": {"Si–C": 2, "Si–H": 1, "C–H": 1}}, "lasting_change_in_the_film_eV": 3.47}}, "cell 3": {"search": "9 paths that a learned potential proposed, 283 pulls (101 of them drawing together atoms of the film that had lost a bond) and 11 bands met 223 sites and 31 converged saddles, in 17,867 force calls, of which the last 7,901 gained little or nothing.", "barrier_eV": {"r²SCAN": 4.24, "r²SCAN+rVV10": 4.22, "PBEsol": 4.54, "HSE06": 4.32, "DD-PBE0": 4.33}, "r²SCAN": {"lowest_site": {"film's_bonds_changed": {"broken": {"Si–C": 3, "Si–H": 1}, "made": {"Si–C": 1, "C–C": 1}}, "neighbours_Å": "H 1.71, H 1.82, Si 2.26, Si 2.30, H 2.35, Si 2.52, C 2.62, Si 2.92", "cell's_moment_μB": 0, "highest_filled_level": {"over_the_film's_valence_edge_eV": 0.4, "share_on_the_guest": 0.28}, "lowest_empty_level": {"over_the_film's_valence_edge_eV": 2.57, "share_on_the_guest": 0.21}, "film's_strain_energy_eV": 4.02, "atoms_within_3.6_Å_of_the_guest_xyz": "H 0.75 -1.35 -0.74; H -1.18 -1.36 0.30; Si 2.21 0.11 -0.47; Si 0.75 -0.20 2.16; H -0.17 -0.05 -2.34; Si 0.83 2.28 -0.67; C -1.15 2.32 -0.39; Si -1.70 -0.97 1.83; H -2.42 -0.73 -1.32; Si -1.87 1.79 1.35; C -0.70 0.71 -2.95; Si -2.06 1.59 -1.97; H 0.91 -3.11 -0.73; H 2.79 -0.27 -1.81; C -3.08 0.14 -1.46; C -3.06 0.28 1.59; C -0.66 -0.56 3.38; H -0.78 -3.43 -0.55; H 0.07 -2.83 2.19"}, "highest_top": {"distance_from_the_lowest_site_Å": 4.0, "film's_bonds_changed_since_then": {"broken": {"Si–H": 1, "C–C": 1}, "made": {"Si–Si": 1, "Si–H": 1, "Si–C": 1}}, "neighbours_Å": "H 1.68, H 1.76, H 1.95, H 2.06, H 2.09, H 2.44", "cell's_moment_μB": 0.0, "guest's_Hirshfeld_moment_μB": 0.1, "lowest_empty_level": {"over_the_film's_valence_edge_eV": 1.14, "share_on_the_guest": 0.47}, "film's_strain_energy_eV": 5.16, "atoms_within_3.6_Å_of_the_guest_xyz": "H 1.29 -0.72 -0.80; H -0.16 -1.72 0.31; H -1.91 0.14 0.36; H 1.69 0.98 0.65; H -0.64 -0.46 1.94; C -1.99 1.22 -0.25; H 0.84 2.03 -1.08; C 0.29 -0.08 2.48; H -1.87 1.04 -1.34; Si 0.21 -2.05 -1.50; H 0.50 0.30 -2.67; H 1.04 -0.87 2.42; Si 1.14 1.54 2.07; H 2.80 -0.44 -0.36; C 0.10 -0.70 -2.92; Si -1.00 2.90 0.18; C 0.09 2.83 -1.29; H -3.07 1.34 -0.05; H -0.45 2.52 -2.20; H -0.95 -0.59 -3.24; C 0.09 2.98 1.70; H 0.53 -2.71 2.30"}, "hops": [{"top_eV": 1.7, "top_is": "the highest point of a pull or a band, as no saddle converged", "neighbours_at_the_top_Å": "H 1.78, H 2.19, H 2.27, Si 2.37, Si 2.43, Si 2.55, C 2.83", "next_site_eV": 0.07, "neighbours_there_Å": "H 1.81, H 1.95, Si 2.24, C 2.31, H 2.34, Si 2.39, Si 2.42, C 2.56", "guest_moves_Å": 0.2, "film's_largest_move_Å": 1.4, "lesser_sites_passed": 2}, {"top_eV": 3.64, "neighbours_at_the_top_Å": "H 1.65, H 1.71, H 1.98, Si 2.26, C 2.44", "next_site_eV": 2.86, "neighbours_there_Å": "H 1.67, H 1.76, H 1.91, H 2.10, C 2.43, Si 2.48, C 2.55", "guest_moves_Å": 3.3, "film's_largest_move_Å": 2.5, "lesser_sites_passed": 2}, {"top_eV": 4.24, "top_is": "the highest point of a pull or a band, as no saddle converged", "neighbours_at_the_top_Å": "H 1.68, H 1.76, H 1.95, H 2.06, H 2.09, H 2.44", "next_site_eV": 2.86, "neighbours_there_Å": "H 1.64, H 1.72, H 1.86, H 2.03", "guest_moves_Å": 1.5, "film's_largest_move_Å": 3.3}, {"top_eV": 4.04, "neighbours_at_the_top_Å": "H 1.65, H 1.65, H 1.87, H 1.98, C 2.03, H 2.11", "next_site_eV": 2.76, "neighbours_there_Å": "H 1.66, H 1.67, H 1.71, H 1.94, C 2.07, H 2.38", "guest_moves_Å": 4.7, "film's_largest_move_Å": 5.6, "lesser_sites_passed": 4}, {"top_eV": 3.43, "neighbours_at_the_top_Å": "H 1.65, H 1.67, H 1.68, C 2.19, H 2.29", "next_site_eV": 2.52, "neighbours_there_Å": "H 1.64, H 1.71, H 1.78, H 2.03, H 2.20, H 2.20, C 2.35, H 2.37", "guest_moves_Å": 1.9, "film's_largest_move_Å": 2.4, "lesser_sites_passed": 2}, {"top_eV": 3.32, "neighbours_at_the_top_Å": "H 1.63, H 1.68, H 1.70, H 2.08, H 2.34, H 2.37", "next_site_eV": 1.89, "neighbours_there_Å": "H 1.66, H 1.68, H 1.85, H 2.06, H 2.18", "guest_moves_Å": 2.2, "film's_largest_move_Å": 2.4}], "film's_bonds_changed_at_the_end": {"broken": {"Si–H": 2, "C–C": 1}, "made": {"Si–H": 2, "Si–C": 1}}, "lasting_change_in_the_film_eV": -0.33}}}, "doubts": ["Some of these results are doubtful; see the notes after them."], "notes_on_the_results": {"doubts": ["The highest top in cell 2 is the highest point of a pull or a band, as no saddle converged, so it's rough.", "In cell 2 the guest leaves the film damaged, so a lower way probably exists, which may be a collective one.", "The highest top in cell 3 is the highest point of a pull or a band, as no saddle converged, so it's rough."]}, "run_times": ["further relaxations at one charge, in r²SCAN at the searches' cutoff, in our DFT code, 3 runs (145 atoms): 103 to 106 s each on one H200.", "a stretch of the search for hops, in r²SCAN at the searches' cutoff, in our DFT code, 6 runs (145 atoms): 287 to 1,911 s each on one H200.", "searches for saddles and their ends with a learned potential, and not DFT, 6 runs (145 atoms): 577 to 1,015 s each on one shared H100.", "saddles from proposed paths, in r²SCAN at the searches' cutoff, in our DFT code, 3 runs (145 atoms): 153 to 284 s each on one H200.", "single points in r²SCAN, with the search for lower states, in our DFT code, 11 runs (144 to 145 atoms): 52 to 1,071 s each on 8 vCPUs (AMD EPYC).", "single points in r²SCAN, then r²SCAN+rVV10, then PBEsol, with the search for lower states, in our DFT code, 9 runs (145 atoms): 176 to 974 s each on 8 vCPUs (AMD EPYC).", "single points in HSE06, then DD-PBE0, with the search for lower states, in our DFT code, 9 runs (145 atoms): 23 to 58 s each on one H200.", "relaxations of the film with the guest taken out, in r²SCAN at the searches' cutoff, in our DFT code, 3 runs (144 atoms): 161 to 372 s each on 4 vCPUs (AMD EPYC)."]}